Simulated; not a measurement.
{"formula": "C12H12F4O8Zn", "space_group": "P-1", "property": "refractive index and optical absorption", "method": {"name": "r²SCAN+rVV10 by independent particles, moved to HSE06's gap, without excitons, local fields, phonons or spin–orbit coupling", "program": "dft", "known_error": "In our tests on 54 crystals with direct gaps over 1.2 eV, it missed the refractive index measured below the gap by 3% on average, while Abbe numbers were about a quarter too high, and absorption near the edge was often only half the measured."}, "notes": ["Local fields would lower the index and the absorption most for light polarised perpendicular to its chains.", "Coordinates of k are in the reciprocal axes of the conventional cell.", "The remaining notes are on the crystal's structure and ground state.", "The gap in r²SCAN+rVV10 is typically 20 to 30% too narrow, by our tests."], "values": {"refractive_index_at_long_wavelengths": 1.64, "electronic_permittivity": 2.68, "refractive_index_at_589_nm": 1.67, "refractive_index_at_589_nm_by_polarisation": {"at 43° from a": 1.52, "at 10° from b": 1.72, "at 36° from c": 1.75}, "birefringence_at_long_wavelengths": 0.21, "birefringence_at_589_nm": 0.238, "abbe_number": 28, "onset_of_direct_absorption_at_1_per_μm_eV": 4.35, "onset_above_band_gap_eV": 0.02, "onset_of_direct_absorption_at_10_per_μm_eV": 4.37, "direct_absorption_at_589_nm_per_μm": 0, "efficiency_of_an_ideal_solar_cell_0.5_μm_thick_by_direct_absorption_percent": 0.0}, "structure": {"cell": {"a": 4.99, "b": 8.788, "c": 9.176, "alpha": 116.73, "beta": 97.67, "gamma": 93.47}, "sites": [["Zn", "1a", 0, 0, 0], ["H", "2i", 0.0239, 0.2919, 0.7872], ["H", "2i", 0.1002, 0.0764, 0.6997], ["H", "2i", 0.0939, 0.2974, 0.043], ["H", "2i", 0.3904, 0.7977, 0.1329], ["H", "2i", 0.3979, 0.9267, 0.3489], ["H", "2i", 0.4829, 0.0779, 0.1873], ["C", "2i", 0.0056, 0.1718, 0.7955], ["C", "2i", 0.1961, 0.6723, 0.7674], ["C", "2i", 0.2906, 0.8941, 0.2245], ["C", "2i", 0.3505, 0.583, 0.6289], ["C", "2i", 0.3704, 0.6362, 0.5087], ["C", "2i", 0.4835, 0.4443, 0.6169], ["O", "2i", 0.0459, 0.5819, 0.8042], ["O", "2i", 0.1554, 0.197, 0.9521], ["O", "2i", 0.2333, 0.8362, 0.8364], ["O", "2i", 0.2976, 0.0452, 0.2013], ["F", "2i", 0.2401, 0.7651, 0.5091], ["F", "2i", 0.4839, 0.3909, 0.7318]], "relaxed_in": "r²SCAN+rVV10", "starting_structure": "a measured one from the Crystallography Open Database"}, "ground_state": {"method": "r²SCAN+rVV10", "program": "dft", "energy_above_hull_meV_per_atom": 269, "magnetic_order": "none"}, "notes_on_the_results": {"notes": ["Every transition is moved up by 0.91 eV, which makes the least direct gap 4.35 eV, as in HSE06. The band gap in HSE06 is 4.33 eV, and without phonons nothing is absorbed between the two.", "The transition across r²SCAN+rVV10's least direct gap, at the zone-boundary point k = (0.5, −0.5, 0), is weak: its Kane energy 2|p|²/m is 0.45 eV, as a mean over polarisations. The first transition at that point whose mean Kane energy is 1 eV or more lies 0.31 eV higher. But absorption is strong just above that gap, so the transition across the least direct gap doesn't describe the edge.", "Some polarisation reaches 1 per μm at 4.35 eV, and each has done so by 4.85 eV. But they don't all reach it at once until 5.10 eV.", "Up to 11 eV, the mean ε₂, smoothed, has peaks of 1.8 at 4.8 eV, 2.9 at 6.1 eV, 1.6 at 7.6 eV and 1.2 at 8.8 eV.", "The onsets share the error of HSE06's gap. In our tests on crystals other than halides to which it gave 4 to 6 eV, HSE06 missed 14 measured band gaps by 0.4 eV on average, nearly always too narrow, and 28 edges of absorption by as much, either way.", "The remaining notes are on the crystal's structure and ground state.", "Its volume ends 6% smaller than in the measured structure from which it began. The calculation leaves out thermal and zero-point expansion."]}, "run_times": {"this_property": ["HSE06 single point with band energies (37 atoms, 20 k-points, bands at 7 k-points): 33 s on 16 vCPUs (AMD EPYC).", "r²SCAN+rVV10 single point with independent-particle optics, 2 runs (37 atoms, 54 k-points): 20 s (1 k-point for the optics, 52 empty bands) and 3.3 min (88 empty bands) on 16 vCPUs (AMD EPYC).", "Together these used 66 vCPU-minutes."]}}